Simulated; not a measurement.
{"formula": "CsInPo2", "space_group": "I4/mcm", "property": "refractive index and optical absorption", "method": {"name": "r²SCAN with spin–orbit coupling, by independent particles, with the shift that would give HSE06's gap without the coupling, and without excitons, local fields or phonons", "program": "dft", "known_error": "In our tests it missed 15 measured gaps of compounds of Tl, Pb or Bi by 0.4 eV on average, mostly too low, and eight refractive indices were 4% too high."}, "notes": ["Each transition is smeared by 0.1 eV, which limits how well an onset is placed.", "The remaining notes are on the crystal's structure and ground state.", "Nearly all the compounds of Po from which the hull is built are copies of like elements' compounds, so a missing competing phase is likelier than usual.", "Without spin–orbit coupling, the gap in r²SCAN+rVV10 of a compound of Pb, Bi or Po can be far wider than the real one, as it is in PbTe and Bi₂Te₃.", "With spin–orbit coupling a gap in r²SCAN+rVV10 is usually too narrow, so it needn't be nearer the real one than the gap without."], "structure": {"cell": {"a": 9.282, "c": 7.63}, "sites": [["Cs", "4a", 0, 0, 0.25], ["In", "4b", 0, 0.5, 0.25], ["Po", "8h", 0.1688, 0.6688, 0]], "relaxed_in": "r²SCAN+rVV10", "starting_structure": "a guess, made by putting other elements into another crystal's structure, with its cell estimated from like compounds, by learned potentials and a fit to DFT's volumes"}, "values": {"refractive_index_at_long_wavelengths": 2.92, "electronic_permittivity": 8.53, "refractive_index_at_589_nm": 3.12, "refractive_index_at_589_nm_by_polarisation": {"across c": 2.82, "along c": 3.65}, "birefringence_at_long_wavelengths": 0.465, "birefringence_at_589_nm": 0.833, "abbe_number": null, "onset_of_direct_absorption_at_1_per_μm_eV": 1.26, "onset_above_band_gap_eV": 0.45, "onset_of_direct_absorption_at_10_per_μm_eV": 1.69, "direct_absorption_at_589_nm_per_μm": 25, "efficiency_of_an_ideal_solar_cell_0.5_μm_thick_by_direct_absorption_percent": 18.2}, "ground_state": {"method": "r²SCAN+rVV10", "program": "dft", "energy_above_hull_meV_per_atom": 0, "magnetic_order": "none"}, "notes_on_the_results": {"notes": ["Every transition is moved up by 0.24 eV, which without the coupling would make the least direct gap 1.78 eV, as in HSE06. The coupling narrows r²SCAN's least direct gap by 0.66 eV, to 0.89 eV, which the shift makes 1.13 eV. It narrows r²SCAN's band gap by 0.66 eV, and the same change turns the 1.47 eV in HSE06 into 0.81 eV.", "Some polarisation reaches 1 per μm at 1.23 eV, and at 1.32 eV all of them do, a spread of 0.09 eV. By axis, it is first reached at 1.23 eV across c and 1.32 eV along c.", "Up to 8 eV, the mean ε₂, smoothed by 0.1 eV, has peaks of 8.1 at 1.9 eV, 8.0 at 3.7 eV and 9.6 at 4.9 eV.", "Light of 589 nm lies above the direct gap, so the index there is the real part of a complex one, which we haven't tested and which can change fast with the wavelength. The mean index doesn't rise from 656 nm to 486, where it is 3.43 and 2.72, so it has no Abbe number.", "Sunlight (AM1.5G) offers 53.7 mA/cm² above the band gap of 0.81 eV, of which a film 500 nm thick on a mirror, with no reflection at its front, absorbs 38.2 by direct transitions. With only the radiative loss of a perfect absorber with that gap, a film's efficiency would be 18.2%. With so indirect a gap a real film also absorbs with a phonon's help, as silicon does, and could be far more efficient.", "Without the coupling, by the same functional and shift, absorption would reach 1 per μm at 1.89 eV, which is 0.42 eV above its band gap of 1.47 eV; the spread between polarisations would be 0.21 eV; at 589 nm the absorption would be 3.7 per μm and the index 3.63; a film's efficiency would be 18.8%."]}, "run_times": {"this_property": ["r²SCAN single point, 2 runs (8 atoms): 8 s (3×3×3 k-mesh) and 13 s (5×5×5 k-mesh) on 4 vCPUs (Intel Xeon).", "r²SCAN single point with band energies, 3 runs (8 atoms, 3×3×3 k-mesh): from 8 s (bands at 18 k-points) to 11 s (bands at 37 k-points) on 4 vCPUs (AMD EPYC), summing to 27 s.", "HSE06 single point with band energies (8 atoms, 45 k-points, bands at 6 k-points): 68 s on 16 vCPUs (Intel Xeon).", "r²SCAN+SOC single point with band energies (8 atoms, 3×3×3 k-mesh, with a search for the band edges over many further k-points): 2.0 min on 16 vCPUs (AMD EPYC).", "r²SCAN+SOC single point with independent-particle optics (8 atoms, 5×5×5 k-mesh, 15×15×15 k-mesh for the optics, 110 empty bands): 30 min on 16 vCPUs (AMD EPYC).", "r²SCAN single point with independent-particle optics (8 atoms, 5×5×5 k-mesh, 15×15×15 k-mesh for the optics, 55 empty bands): 2.4 min on 16 vCPUs (AMD EPYC).", "r²SCAN single point with independent-particle optics (8 atoms, 45 k-points, 55 empty bands, k·p interpolation between the k-points): 95 s on 4 vCPUs (AMD EPYC).", "Together these used 9.7 vCPU-hours."]}}